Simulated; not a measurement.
{"formula": "MnNi2Al5", "space_group": "I4/mmm", "property": "plasma frequency and Fermi velocity", "method": {"name": "r²SCAN", "program": "The DFT code and BoltzTraP2 26.3.1", "known_error": "In our tests on 28 metals, its plasma frequencies missed the measured ones by 13% in the median and were mostly too high, most of all in the magnets Fe and FeSn, at 1.7 and 2.6 times the measured."}, "notes": ["BoltzTraP2 interpolated the bands from 180 irreducible k-points. The sums over the Fermi surface are at 300 K, without spin–orbit coupling. The plasma frequency is Drude's, unscreened. All electrons are taken to have one mean free path λ, which isn't calculated. Correlations that make electrons heavier are left out.", "These are the figures of the magnetic order that is given, and can change much with that order.", "The remaining notes are on the crystal's structure and ground state.", "r²SCAN can give a metal moments that are too large, or that the real one lacks, and can choose the wrong order."], "structure": {"cell": {"a": 3.865, "c": 14.099}, "sites": [["Mn", "2a", 0, 0, 0], ["Ni", "4e", 0, 0, 0.2474], ["Al", "2b", 0, 0, 0.5], ["Al", "8g", 0, 0.5, 0.14]], "relaxed_in": "r²SCAN", "starting_structure": "a calculated one from the Alexandria database"}, "values": {"plasma_frequency_eV": 5.04, "rms_fermi_velocity_1e5_m_per_s": 7.49, "resistivity_times_mean_free_path_1e-16_ohm_m2": 15.3, "lowest_plasma_frequency_eV": 4.94, "highest_plasma_frequency_eV": 5.09, "resistivity_times_mean_free_path_along_best_axis_1e-16_ohm_m2": 14.2, "resistivity_times_mean_free_path_along_worst_axis_1e-16_ohm_m2": 18.2, "spin_polarisation_of_current_percent": 49}, "ground_state": {"method": "r²SCAN", "program": "dft", "energy_above_hull_meV_per_atom": 56, "magnetic_order": "ferromagnetic"}, "notes_on_the_results": {"notes": ["The plasma frequency is 5.09 eV in the ab plane and 4.94 along c, with a root mean square of 5.04.", "The resistivity times λ is 14.2 × 10⁻¹⁶ Ω m² in the ab plane and 18.2 along c, with a harmonic mean of 15.3.", "The mean plasma frequency is 4.36 eV for the majority spin and 2.53 eV for the minority spin, which add in squares. In these sums the two spins have 0.12 and 0.11 states per eV and atom, with root-mean-square velocities of 9.05 and 5.39 × 10⁵ m/s. With one relaxation time, the current's spin polarisation is 49%, in favour of the majority spin."]}, "run_times": {"this_property": ["r²SCAN single point with band energies, 3 runs (8 atoms, 972 k-points, spin-polarised): from 10 s (bands at 180 k-points) to 13 s (bands at 320 k-points) on 16 vCPUs (AMD EPYC), summing to 34 s.", "BoltzTraP2, band interpolation and Boltzmann transport, 2 runs (8 atoms, 8 bands): 13 s (87 irreducible k-points) and 13 s (180 irreducible k-points) on 4 vCPUs (AMD EPYC).", "Together these used 11 vCPU-minutes."]}}